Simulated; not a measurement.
{"formula": "Fe4SnP12", "space_group": "Im-3", "property": "Mössbauer parameters", "of": {"nucleus": "119Sn"}, "method": {"name": "r²SCAN", "program": "dft", "known_error": "In our tests its isomer shifts missed 27 measured ones by 0.12 mm/s on average, and its splittings were typically a quarter off, and too large for tin(II)."}, "notes": ["The parameters are for atoms at rest. Velocities are for the γ ray of 23.87 keV.", "The hyperfine field rests on the calculated magnetic order, leaves out its orbital and dipolar parts, and isn't given as a value. At Sb in Pd₂MnSb it was 15% too large (Phys. Rev. C 13, OSTI 7362589).", "The isomer shift is against CaSnO₃ or SnO₂, from the density at the nucleus by a straight line that is fitted to the measured shifts of 27 sites. How well it ranks similar crystals hasn't been tested.", "The values leave out spin–orbit coupling.", "The remaining notes are on the crystal's structure and ground state.", "r²SCAN puts the magnetic metals Cr, Fe and Co too low in energy beside many of their compounds, so one that has been made can seem unstable, most of all where that element is among its competing phases. r²SCAN puts grey tin, the reference for Sn, about 0.1 eV per atom too far below white tin, the metal (against the real difference in Mehl et al., arXiv:2010.07168). So a metal's formation energy can be about 0.1 eV too high for each Sn atom, as our fit to measured intermetallics also finds, with a wide scatter. That changes its energy above the hull only where elemental Sn is a competing phase.", "r²SCAN can give a metal moments that are too large, or that the real one lacks, and can choose the wrong order."], "caution": "The crystal's structure or ground state is in some doubt; see the notes after the results.", "values": {"sites": {"Sn": {"isomer_shift_mm_per_s": 3.48, "quadrupole_splitting_mm_per_s": 0, "contact_hyperfine_field_T": null}}}, "structure": {"cell": {"a": 7.826}, "sites": [["Fe", "8c", 0.25, 0.25, 0.25], ["Sn", "2a", 0, 0, 0], ["P", "24g", 0, 0.147, 0.3538]], "relaxed_in": "r²SCAN", "starting_structure": "a calculated one from the Alexandria database"}, "ground_state": {"method": "r²SCAN", "program": "dft", "energy_above_hull_meV_per_atom": 124, "magnetic_order": "antiferromagnetic"}, "notes_on_the_results": {"notes": ["At Sn the calculation gives a contact hyperfine field of zero.", "By Löwdin's projections, Sn's valence shell holds 1.76 s and 1.82 p electrons. These counts move charge from anions to cations, so they compare only between sites with like neighbours, and to about 0.03 electron. In a few test crystals an s electron was worth about +3.6 mm/s of shift, and a p electron −0.4.", "The remaining notes are on the crystal's structure and ground state.", "The ground state's bands, in r²SCAN, touch or overlap only slightly, and that functional can close a real gap."]}, "run_times": {"this_property": ["r²SCAN single point with electric field gradients, 2 runs (34 atoms, spin-polarised): 28 s (108 k-points) and 46 s (250 k-points) on 16 vCPUs (Intel Xeon).", "r²SCAN single point (34 atoms, 256 k-points, spin-polarised): 72 s on 16 vCPUs (Intel Xeon).", "Together these used 39 vCPU-minutes."]}}